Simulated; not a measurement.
{"formula": "Zr3CoP2", "space_group": "P2_1/m", "property": "orbital make-up of the electronic states", "method": {"name": "r²SCAN, with Löwdin's projections of the states", "program": "our DFT code", "known_error": "In our tests on 61 crystals, our DFT code and VASP agreed within 0.05 eV on a centre and 1 point on a share nine times in ten, but another choice of orbitals often changes a share by 10 to 60% of itself, and typically moves a centre by 0.1 eV, or by 0.3 for an early metal's d and 0.7 for a metal's p."}, "notes": ["Our DFT code projects the states on free atoms' orbitals, made orthogonal by Löwdin's method, and our own script averages over energy, so counts and shares are approximate.", "A shell's centre is the mean energy of the middle 80% of its filled states, over all its element's atoms, and its marks are the means around their 10% and 90% points. Its count includes its share of the bonds, so a formally empty shell has one too.", "Energies are from the Fermi level, and states are counted down to −12 eV, or −17 for Zr 4d and P 3p. A shell may have gaps between its marks, so its centre is a mean and needn't be a level. Weight in a distant band can pull a mark far out, and the centre too.", "Densities of states are of both spins, and are converged to about 5%, except beside narrow peaks and in dips. Those at the Fermi level are averaged over about 0.1 eV, so beside a steep edge they take in its tail.", "The rest of the states lies in shells that aren't named, such as most elements' outer s, or in no orbital, as between the atoms. Most metals' empty p shells aren't projected on, so their neighbours' counts and shares take in part of that weight."], "values": {"filled_shells": {"Zr 4d": {"electrons_per_atom": 3.2, "centre_eV": -2.45, "lower_mark_eV": -6.8, "upper_mark_eV": -0.5}, "Co 3d": {"electrons_per_atom": 8.0, "centre_eV": -2.1, "lower_mark_eV": -4.4, "upper_mark_eV": -0.7}, "P 3p": {"electrons_per_atom": 3.7, "centre_eV": -4.45, "lower_mark_eV": -5.9, "upper_mark_eV": -2.2}}, "states_at_the_fermi_level_per_eV_per_atom": 0.46, "mean_states_per_eV_per_atom_in_ranges_from_the_fermi_level": {"−1.5 to 0 eV": 0.72, "−0.3 to 0 eV": 0.54, "0 to 0.3 eV": 0.49, "0 to 1.5 eV": 0.54}, "shares_at_the_fermi_level_percent": {"Zr 4d": 59, "Co 3d": 27, "P 3p": 5, "the rest": 9}, "states_at_the_fermi_level_per_eV_per_atom_of_its_element": {"Zr 4d": 0.54, "Co 3d": 0.74, "P 3p": 0.071}}, "structure": {"cell": {"a": 10.433, "b": 3.687, "c": 10.449, "beta": 92.52}, "sites": [["Zr", "2e", 0.054, 0.25, 0.3776], ["Zr", "2e", 0.2109, 0.25, 0.7144], ["Zr", "2e", 0.3728, 0.25, 0.4322], ["Zr", "2e", 0.5575, 0.25, 0.1246], ["Zr", "2e", 0.6926, 0.25, 0.82], ["Zr", "2e", 0.8893, 0.25, 0.061], ["Co", "2e", 0.1463, 0.25, 0.146], ["Co", "2e", 0.6249, 0.25, 0.383], ["P", "2e", 0.3009, 0.25, 0.9886], ["P", "2e", 0.4713, 0.25, 0.6845], ["P", "2e", 0.8153, 0.25, 0.4815], ["P", "2e", 0.9661, 0.25, 0.8119]], "relaxed_in": "r²SCAN", "starting_structure": "a calculated one from the Alexandria database"}, "ground_state": {"method": "r²SCAN", "program": "our DFT code", "energy_above_hull_meV_per_atom": 0, "magnetic_order": "none"}, "notes_on_the_results": {"notes": ["Within 1.5 eV of the Fermi level the density of states, per eV and atom and averaged over about 0.1 eV, is highest (0.94) at −0.75 eV. It stays above half of that from −2.38 to −0.03 eV, which reaches beyond those 1.5 eV. Within 1.5 eV of the Fermi level it is lowest (0.45) at +0.05 eV.", "The remaining notes are on the crystal's structure and ground state.", "The crystal's relaxation began in space group Pnma with 24 atoms in the primitive cell, and didn't keep that symmetry."]}, "run_times": {"this_property": ["Our DFT code, r²SCAN single point with density of states (24 atoms, 160 k-points, 882-point k-mesh for the density of states): 2.6 min on 16 vCPUs (Intel Xeon)."]}}